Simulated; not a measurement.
{"series": "added N, on bare Mo(100)", "what_changes": "the coverage", "about": "These values are gathered from the members' own records, and the series may have further members that aren't given here. A pair of members is compared in the methods that have both. The methods disagree on it if two put it in opposite orders, each by more than any stated margin, and it's otherwise too close to tell if one is within that margin. Signs are counted likewise. A percentage is null where the mean size is within the margin. Agreement between methods doesn't show that they're right.", "quantities": [{"quantity": "the mean energy of 1/2 N₂(g) → N(surface), in eV", "methods_and_checks": ["r²SCAN+rVV10, on the lowest structures that a search on learned potentials and DFT's relaxations found. A mean or a change counts from the starting surface. RPBE and rev-vdW-DF2 are single points on the r²SCAN+rVV10 structures and lattice, and of those only rev-vdW-DF2 has dispersion. The cell keeps the untreated lattice, so a modified layer can be strained. Energies have no zero-point, thermal or spin–orbit terms, and none is a barrier. Against measurements, r²SCAN+rVV10 overbound atoms on metals by a mean 12% of their bonds (28% for halogens), where RPBE erred by 5%, and its shifts of levels were off by 38%. Both missed our marks."], "members": [{"member": "1.3 per nm², or 1/8 for each (1×1) cell of the unreconstructed face", "note": "The added atoms lie on the surface, and break none of its back bonds. Its own record lists a doubt.", "r²SCAN+rVV10": -2.49, "RPBE": -1.91, "rev-vdW-DF2": -2.41}, {"member": "2.5 per nm², or 1/4 for each (1×1) cell of the unreconstructed face", "note": "The added atoms lie on the surface, and break none of its back bonds. Its own record lists a doubt.", "r²SCAN+rVV10": -2.64, "RPBE": -2.04, "rev-vdW-DF2": -2.51}, {"member": "5.1 per nm², or 1/2 for each (1×1) cell of the unreconstructed face", "note": "The added atoms lie on the surface, and break none of its back bonds. Its own record lists a doubt.", "r²SCAN+rVV10": -2.73, "RPBE": -2.14, "rev-vdW-DF2": -2.58}, {"member": "7.6 per nm², or 3/4 for each (1×1) cell of the unreconstructed face", "note": "The added atoms lie on the surface, and break none of its back bonds. Its own record lists a doubt.", "r²SCAN+rVV10": -2.22, "RPBE": -1.62, "rev-vdW-DF2": -2.1}, {"member": "10.1 per nm², or 1 for each (1×1) cell of the unreconstructed face", "note": "The added atoms lie on the surface, and break none of its back bonds. These changes count from a shifted, turned or mirrored copy of the starting surface, which is nearer to this structure. Its own record lists a doubt.", "r²SCAN+rVV10": -2.14, "RPBE": -1.53, "rev-vdW-DF2": -2.04}, {"member": "15.2 per nm², or 3/2 for each (1×1) cell of the unreconstructed face", "note": "Back bonds broken in the cell: 10. Added atoms that lie beneath a neighbour: 4. Atoms other than H, N, O, S and halogens that lie over 1.2 Å from the starting places that they best match: 1 Mo (up to 1.5 Å). New bonds among the surface's own atoms: 2 Mo–Mo. These changes count from a shifted, turned or mirrored copy of the starting surface, which is nearer to this structure. Its own record lists a doubt.", "r²SCAN+rVV10": -1.6, "RPBE": -0.97, "rev-vdW-DF2": -1.51}], "agreement": {"margin": 0.03, "all methods": {"on_each_member's_sign": {"agree": 6, "disagree": 0}, "on_each_pair's_order": {"agree": 15, "disagree": 0}}, "RPBE against r²SCAN+rVV10": {"on_each_member's_sign": {"agree": 6, "disagree": 0}, "on_each_pair's_order": {"agree": 15, "disagree": 0}, "mean_difference": 0.602, "mean_absolute_difference_as_percent_of_the_mean_size": 26.1, "mean_absolute_difference_in_changes_between_members_as_percent_of_their_mean_size": 4.2}, "rev-vdW-DF2 against r²SCAN+rVV10": {"on_each_member's_sign": {"agree": 6, "disagree": 0}, "on_each_pair's_order": {"agree": 15, "disagree": 0}, "mean_difference": 0.112, "mean_absolute_difference_as_percent_of_the_mean_size": 4.8, "mean_absolute_difference_in_changes_between_members_as_percent_of_their_mean_size": 6.6}}}, {"quantity": "the change of the work function, in eV", "methods_and_checks": [{"for": ["1.3 per nm², or 1/8 for each (1×1) cell of the unreconstructed face", "2.5 per nm², or 1/4 for each (1×1) cell of the unreconstructed face", "5.1 per nm², or 1/2 for each (1×1) cell of the unreconstructed face", "7.6 per nm², or 3/4 for each (1×1) cell of the unreconstructed face", "10.1 per nm², or 1 for each (1×1) cell of the unreconstructed face"], "about": "r²SCAN+rVV10, on the lowest structures that a search on learned potentials and DFT's relaxations found. A mean or a change counts from the starting surface. RPBE and rev-vdW-DF2 are single points on the r²SCAN+rVV10 structures and lattice, and of those only rev-vdW-DF2 has dispersion. The cell keeps the untreated lattice, so a modified layer can be strained. Energies have no zero-point, thermal or spin–orbit terms, and none is a barrier. Against measurements, r²SCAN+rVV10 overbound atoms on metals by a mean 12% of their bonds (28% for halogens), where RPBE erred by 5%, and its shifts of levels were off by 38%. Both missed our marks."}, {"for": ["15.2 per nm², or 3/2 for each (1×1) cell of the unreconstructed face"], "about": "r²SCAN+rVV10, on the lowest structures that a search on learned potentials and DFT's relaxations found. A mean or a change counts from the starting surface. RPBE and rev-vdW-DF2 are single points on the r²SCAN+rVV10 structures and lattice, and of those only rev-vdW-DF2 has dispersion. The cell keeps the untreated lattice, so a modified layer can be strained. Energies have no zero-point, thermal or spin–orbit terms, and none is a barrier. Against measurements, r²SCAN+rVV10 overbound atoms on metals by a mean 12% of their bonds (28% for halogens), where RPBE erred by 5%, and its shifts of levels were off by 38%. Both missed our marks. A rebuilt layer's shift of levels depends on the structure that its search ended in, which all the methods share. In 76 such layers a second search moved it by a mean 22% (0.24 eV) in r²SCAN+rVV10, and by up to 2 eV, with a change of sign. It moved 78 plain overlayers' shifts by a mean 4%, and seven of those by 0.05 to 0.5 eV."}], "members": [{"member": "1.3 per nm², or 1/8 for each (1×1) cell of the unreconstructed face", "note": "Its own record lists a doubt.", "r²SCAN+rVV10": -0.21, "RPBE": -0.18, "rev-vdW-DF2": -0.16}, {"member": "2.5 per nm², or 1/4 for each (1×1) cell of the unreconstructed face", "note": "Its own record lists a doubt.", "r²SCAN+rVV10": -0.33, "RPBE": -0.29, "rev-vdW-DF2": -0.25}, {"member": "5.1 per nm², or 1/2 for each (1×1) cell of the unreconstructed face", "note": "Its own record lists a doubt.", "r²SCAN+rVV10": -0.68, "RPBE": -0.6, "rev-vdW-DF2": -0.54}, {"member": "7.6 per nm², or 3/4 for each (1×1) cell of the unreconstructed face", "note": "Its own record lists a doubt.", "r²SCAN+rVV10": -0.57, "RPBE": -0.49, "rev-vdW-DF2": -0.43}, {"member": "10.1 per nm², or 1 for each (1×1) cell of the unreconstructed face", "note": "Its own record lists a doubt.", "r²SCAN+rVV10": -0.49, "RPBE": -0.44, "rev-vdW-DF2": -0.33}, {"member": "15.2 per nm², or 3/2 for each (1×1) cell of the unreconstructed face", "note": "Its own record lists a doubt.", "r²SCAN+rVV10": -0.15, "RPBE": -0.12, "rev-vdW-DF2": -0.06}], "agreement": {"margin": 0.03, "all methods": {"on_each_member's_sign": {"agree": 6, "disagree": 0}, "on_each_pair's_order": {"agree": 15, "disagree": 0}}, "RPBE against r²SCAN+rVV10": {"on_each_member's_sign": {"agree": 6, "disagree": 0}, "on_each_pair's_order": {"agree": 15, "disagree": 0}, "mean_difference": 0.0517, "mean_absolute_difference_as_percent_of_the_mean_size": 12.8, "mean_absolute_difference_in_changes_between_members_as_percent_of_their_mean_size": 10.5}, "rev-vdW-DF2 against r²SCAN+rVV10": {"on_each_member's_sign": {"agree": 6, "disagree": 0}, "on_each_pair's_order": {"agree": 15, "disagree": 0}, "mean_difference": 0.11, "mean_absolute_difference_as_percent_of_the_mean_size": 27.2, "mean_absolute_difference_in_changes_between_members_as_percent_of_their_mean_size": 20.1}}}, {"quantity": "the energy to take off Mo(g), in eV", "methods_and_checks": ["r²SCAN+rVV10. Each value is one local removal from the lowest structure that a search found, with ligands from within 5 Å. What stays behind was only relaxed, so a value is an upper bound, and can jump by several eV between members with the atom that was within reach and how well its hole heals. All the methods share those structures, so their agreement doesn't make such a jump a trend in etching. None has been checked against a measurement. RPBE and rev-vdW-DF2 are single points on the r²SCAN+rVV10 structures and lattice, and of those only rev-vdW-DF2 has dispersion. The cell keeps the untreated lattice, so a modified layer can be strained. Energies have no zero-point, thermal or spin–orbit terms, and none is a barrier."], "members": [{"member": "1.3 per nm², or 1/8 for each (1×1) cell of the unreconstructed face", "note": "Bonds cut: 4 Mo–Mo and 1 Mo–N. Its own record lists a doubt.", "r²SCAN+rVV10": 6.36, "RPBE": 5.91, "rev-vdW-DF2": 7.17}, {"member": "2.5 per nm², or 1/4 for each (1×1) cell of the unreconstructed face", "note": "Bonds cut: 4 Mo–Mo and 2 Mo–N. Its own record lists a doubt.", "r²SCAN+rVV10": 6.5, "RPBE": 6.04, "rev-vdW-DF2": 7.34}, {"member": "5.1 per nm², or 1/2 for each (1×1) cell of the unreconstructed face", "note": "Bonds cut: 4 Mo–Mo and 2 Mo–N. Its own record lists a doubt.", "r²SCAN+rVV10": 7.27, "RPBE": 6.76, "rev-vdW-DF2": 7.97}, {"member": "7.6 per nm², or 3/4 for each (1×1) cell of the unreconstructed face", "note": "Bonds cut: 5 Mo–Mo and 2 Mo–N. Its own record lists a doubt.", "r²SCAN+rVV10": 6.27, "RPBE": 5.7, "rev-vdW-DF2": 7.07}, {"member": "10.1 per nm², or 1 for each (1×1) cell of the unreconstructed face", "note": "Bonds cut: 5 Mo–Mo and 4 Mo–N. Its own record lists a doubt.", "r²SCAN+rVV10": 6.8, "RPBE": 6.19, "rev-vdW-DF2": 7.71}, {"member": "15.2 per nm², or 3/2 for each (1×1) cell of the unreconstructed face", "note": "Bonds cut: 4 Mo–Mo and 3 Mo–N. Its own record lists a doubt.", "r²SCAN+rVV10": 5.81, "RPBE": 5.13, "rev-vdW-DF2": 6.66}], "agreement": {"margin": 0.03, "all methods": {"on_each_member's_sign": {"agree": 6, "disagree": 0}, "on_each_pair's_order": {"agree": 15, "disagree": 0}}, "RPBE against r²SCAN+rVV10": {"on_each_member's_sign": {"agree": 6, "disagree": 0}, "on_each_pair's_order": {"agree": 15, "disagree": 0}, "mean_difference": -0.547, "mean_absolute_difference_as_percent_of_the_mean_size": 8.4, "mean_absolute_difference_in_changes_between_members_as_percent_of_their_mean_size": 18.4}, "rev-vdW-DF2 against r²SCAN+rVV10": {"on_each_member's_sign": {"agree": 6, "disagree": 0}, "on_each_pair's_order": {"agree": 15, "disagree": 0}, "mean_difference": 0.818, "mean_absolute_difference_as_percent_of_the_mean_size": 12.6, "mean_absolute_difference_in_changes_between_members_as_percent_of_their_mean_size": 13.6}}}]}